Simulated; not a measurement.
{"formula": "Ba4InSbO8", "space_group": "Cmmm", "property": "elastic stiffness", "method": {"name": "r²SCAN, from the stresses under strains of about 1% with the atoms relaxed, at 0 K", "program": "dft", "known_error": "In our tests of r²SCAN on semiconductors and insulators without moments, the bulk modulus was typically 6% from the measured one (167 crystals), and the shear modulus 4%, mostly too high (57)."}, "notes": ["The constants are the independent ones, in Voigt's notation, with x along a and y in the plane of a and b.", "The first three moduli are a polycrystal's, as Hill's means of Reuss's and Voigt's bounds, and they give the sound speeds and the Debye temperature. The hydrostatic bulk modulus is a single crystal's, in the limit of zero pressure. The minimum conductivity is Cahill's estimate of what vibrations alone would carry in the same solid fully disordered, at high temperature, and isn't the crystal's.", "An elastically stable crystal can still have unstable vibrations.", "The values leave out spin–orbit coupling.", "The remaining notes are on the crystal's structure and ground state.", "The gap in r²SCAN is typically 20 to 30% too narrow, by our tests."], "values": {"bulk_modulus_GPa": 105, "shear_modulus_GPa": 51.7, "young_modulus_GPa": 133, "poisson_ratio": 0.29, "elastically_stable": true, "elastic_constants_GPa": {"C11": 176, "C12": 71.4, "C13": 58.0, "C22": 193, "C23": 72.3, "C33": 175, "C44": 40.9, "C55": 64.1, "C66": 43.5}, "density_g_per_cm3": 6.54, "hydrostatic_bulk_modulus_GPa": 105, "bulk_modulus_bounds_GPa": [105, 105], "shear_modulus_bounds_GPa": [50.9, 52.5], "universal_anisotropy_index": 0.16, "bulk_over_shear_modulus": 2.03, "young_moduli_along_x_y_z_GPa": [143, 149, 142], "linear_compressibilities_along_x_y_z_per_TPa": [3.48, 2.59, 3.49], "longitudinal_sound_speed_km_per_s": 5.16, "transverse_sound_speed_km_per_s": 2.81, "mean_sound_speed_km_per_s": 3.14, "debye_temperature_K": 366, "minimum_lattice_thermal_conductivity_W_per_m_K": 0.92}, "structure": {"cell": {"a": 5.903, "b": 13.291, "c": 5.919}, "sites": [["Ba", "4i", 0, 0.3538, 0], ["Ba", "4j", 0, 0.1457, 0.5], ["In", "2a", 0, 0, 0], ["Sb", "2c", 0.5, 0, 0.5], ["O", "4i", 0, 0.1598, 0], ["O", "4j", 0, 0.348, 0.5], ["O", "8o", 0.2608, 0, 0.2641]], "relaxed_in": "r²SCAN", "starting_structure": "a calculated one from the Materials Project"}, "ground_state": {"method": "r²SCAN", "program": "dft", "energy_above_hull_meV_per_atom": 0, "magnetic_order": "none"}, "run_times": {"this_property": ["r²SCAN relaxation in a fixed cell for the elastic constants, 6 runs (14 atoms, 96 k-points): from 28 s (6 steps) to 43 s (5 steps) on 4 vCPUs (Intel Xeon), summing to 3.5 min.", "r²SCAN relaxation in a fixed cell for the elastic constants (14 atoms, 96 k-points, 2 steps): 3 s on one H100 GPU.", "Together these used 14 vCPU-minutes and 3 s of an H100."]}}